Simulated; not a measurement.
{"step": "SiClI* → SiCl* + I*", "face": "tetragonal MoSi₂(110)", "about": "Part of a network of reactions for the thermal atomic layer deposition of MoSi2 on itself. The slab was cut from the crystal at rev-vdW-DF2's lattice (a = 3.215, c = 7.867 Å), and is 6.8 Å thick, with its lowest 50% of atoms held and Mo and Si outermost. In rev-vdW-DF2 its surface energy is 8% above that of the lowest face that was tried, (112), at chemical potentials midway between those of the film's equilibria with its two neighbouring solids. In rev-vdW-DF2's tests of this slab with Cl, CO and an adatom, a finer k-mesh than the energies' moved an energy of adsorption by up to 0.005 eV (0.2%), a wider cell (where the site was the same) by 0.007 eV (0.3%), and more held layers by 0.04 eV (2.1%), where the percentages are of those energies' mean size. The film is taken to be this form of the crystal, though it may grow in another, or be amorphous.", "method": "Plane-wave PAW DFT in our DFT code. rev-vdW-DF2 made the structures and vibrations, from starts that learned potentials proposed, and r²SCAN+rVV10, optB88-vdW and RPBE are single points on those structures. optB88-vdW is close kin to rev-vdW-DF2, so their agreement shows little, and RPBE has no dispersion, so it binds large fragments too weakly. A star marks what is adsorbed. Each fragment is alone in its cell on a clean face, where a film that grows is crowded and rough. Energies are electronic, with no zero-point energy unless they say so. The slab is Mo28Si56, with its lowest 42 atoms held, in a cell of 1.25 nm² by 25 Å, with a dipole correction. Its k-mesh is 2×2 shifted for structures and 3×3 for energies, which are extrapolated from a Gaussian smearing of 0.2 eV. Each energy had a search for lower electronic states. rev-vdW-DF2's also tested for a magnet, and the other methods have spin only where it found one. Wavenumbers are with the slab held still, so by the reduced mass the stretch of a bond to one of its atoms is too low, by up to about half where that atom is much the lighter. Reactants and products are each at their lowest found, and apart, from runs that aren't among those timed here. Atoms count as bonded within 1.22 times the sum of their covalent radii plus 0.1 Å, and hollows of different stacking aren't told apart.", "search": "The learned potential PET-MAD began 18 scans and 40 guesses with the bonds half made, and refined the lowest, which it also tried at 24 other places. Another learned potential climbed from 32 copies of the lowest tops. A second search began from a low pose of SiClI* that DFT had relaxed, and DFT also tried pulling that apart. DFT tried 6 of the lowest paths, and a lower one may exist. Moves between sites and conformers are taken to be faster than the step. One calculator jumped between all these structures, which is the likely cause of any warning on its trajectory's energy.", "known_errors": ["Against 15 barriers of small molecules on Ru, Rh, Ir and NiAl, derived from measurements (three are those of functionals that match molecular beams, one of them RPBE), the mean absolute error was 0.41 eV (46% of the mean size) in rev-vdW-DF2, 0.50 (55%) in r²SCAN+rVV10, 0.35 (39%) in optB88-vdW and 0.16 (18%) in RPBE. On average rev-vdW-DF2 put the 7 from the gas 0.56 eV (77%) too low, the 5 splittings on the surface 0.29 eV (31%) too low and the 3 recombinations 0.28 eV (22%) too high. In rev-vdW-DF2, 29 differences between them of over 0.2 eV (0.87 on average) were 58% off, and 86% had the right sign. So rev-vdW-DF2 missed our pass mark (0.2 eV and 25%, with differences under 50% off and 85% right in sign). RPBE met it. Trends between faces are barely tested. No measured case had a halogen, a precursor or a large ligand, or was on Mo or a silicide.", "A random 162 steps were searched again on PET-MAD alone, about three times as hard and from another seed. In rev-vdW-DF2 its top was over 0.1 eV lower (about 14% of a typical barrier) in 24, and that much higher in 11. Only 10 of the lower ones were converged saddles that lead to the products, and those were at most 0.5 eV lower.", "As a test of the program alone, VASP made r²SCAN+rVV10 single points on the same structures for 1099 steps of smaller fragments without spin. Its barriers differed from our DFT code's by a mean 0.004 eV (0.6% of their mean size), and by at most 0.03."], "outcome": "On the lowest proposed path DFT found no saddle, and its start relaxed straight to the products. The top is no stationary point: DFT relaxed it with its reacting coordinates held where PET-MAD's path was highest, and with springs on any other bond within the adsorbate that was about to part.", "top_above_the_reactants_eV": {"r²SCAN+rVV10": 0.13, "optB88-vdW": 0.16, "RPBE": 0.19}, "reaction_energy_eV": {"rev-vdW-DF2": -0.09, "r²SCAN+rVV10": -0.31, "optB88-vdW": -0.1, "RPBE": -0.39, "range": "0.30 eV, 135% of their mean size (0.22 eV without RPBE)", "signs": "agree"}, "rates": {"about": "By transition-state theory, at kT/h over the highest in free energy of the top and the two sides, with no tunnelling, diffusion or count of equivalent paths. Where two fragments meet, a constant is per site, and is to be multiplied by both coverages. The adsorbate's atoms vibrate harmonically on a rigid slab, with imaginary modes and those under 50 cm⁻¹ raised to that, which understates the entropy of what is loosely bound.", "°C": [200, 300, 400], "forward": {"rev-vdW-DF2_zero_point_change_to_the_top_eV": -0.01, "rev-vdW-DF2_prefactor_over_the_top_at_300_°C_per_s": "4.3e+12", "log10_rate_constant_per_s": {"rev-vdW-DF2": [11.2, 11.5, 11.6], "r²SCAN+rVV10": [11.4, 11.6, 11.8], "optB88-vdW": [11.0, 11.3, 11.5], "RPBE": [10.7, 11.0, 11.3], "range": [0.7, 0.6, 0.5], "range_without_RPBE": [0.4, 0.3, 0.3]}}, "backward": {"rev-vdW-DF2_zero_point_change_to_the_top_eV": -0.02, "rev-vdW-DF2_prefactor_over_the_top_at_300_°C_per_s": "1.3e+12", "log10_rate_constant_per_s": {"rev-vdW-DF2": [9.8, 10.3, 10.5], "r²SCAN+rVV10": [7.6, 8.4, 9.0], "optB88-vdW": [9.5, 10.0, 10.3], "RPBE": [6.1, 7.2, 7.9], "range": [3.7, 3.1, 2.6], "range_without_RPBE": [2.2, 1.9, 1.5]}}}, "in_rev-vdW-DF2": {"apart": {"SiClI*": "Cl to 1 Mo; Si to 1 Mo and 2 Si; I to 1 Mo", "I*": "I to 1 Mo", "SiCl*": "Si to 2 Mo and 2 Si"}, "along_the_path": {"top": {"eV_against_the_top_on_the_structures_mesh": 0.0, "parting_Si2–I3_Å": 3.05, "bonded": "Cl to 1 Mo; Si to 1 Mo and 2 Si; I to 1 Mo"}, "after": {"eV_against_the_top_on_the_structures_mesh": -0.23, "parting_Si2–I3_Å": 3.73, "bonded": "Cl to 1 Mo; Si to 2 Mo and 2 Si; I to 1 Mo"}}, "at_the_top": {"bonds_to_the_slab_Å": {"Cl1–Mo(s)": [2.68], "Si2–Si(s)": [2.31, 2.62], "Si2–Mo(s)": [2.61], "I3–Mo(s)": [2.84]}, "own_bonds_Å": {"Cl1–Si2": 2.26, "Si2–I3": 3.05}, "bader_charge_e": -0.52, "bader_charges_e": {"Cl1": -0.66, "Si2": 0.49, "I3": -0.34}, "work_function_eV": {"clean": 4.45, "with_it": 4.75}, "d_band_centre_of_the_bonded_atoms_when_clean_eV": -0.11, "largest_move_of_a_slab_atom_Å": 0.23, "wavenumbers_cm-1": "42i 43 53 85 106 125 181 265 337", "structure_Å": "Cl1 0.00 0.00 2.57; Si2 -0.17 2.13 1.84; I3 -3.09 2.33 2.70; Mo(s) -0.30 -0.62 -0.02; Si(s) 1.47 1.35 -0.05; Si(s) -1.30 1.77 -0.15; Mo(s) 0.54 3.81 -0.03; Mo(s) -3.76 2.34 -0.06"}}, "notes": ["Another path has a saddle in rev-vdW-DF2, at +0.11 eV from this top."], "run_times": ["a search for a fragment's poses with the learned potential PET-MAD (87 atoms): 354 s on 16 vCPUs (AMD EPYC).", "a search for a step's saddles with the learned potential PET-MAD, 2 runs (87 atoms): 526 to 550 s each on 16 vCPUs (Intel Xeon).", "rev-vdW-DF2 search for a saddle and its ends in our DFT code, with the learned potential PET-MAD choosing the steps, 4 runs (87 atoms): 901 to 3,368 s each on 16 vCPUs (AMD EPYC, Intel Xeon).", "rev-vdW-DF2 relaxation of a slab in our DFT code (84 atoms): 23 s on 16 vCPUs (AMD EPYC).", "rev-vdW-DF2 single point on a slab in our DFT code, with a search for lower electronic states, 3 runs (84 to 87 atoms): 23 to 313 s each on 16 vCPUs (AMD EPYC).", "r²SCAN+rVV10 single point on a slab in our DFT code, with a search for lower electronic states, 2 runs (84 to 87 atoms): 89 to 241 s each on 16 vCPUs (AMD EPYC, Intel Xeon).", "optB88-vdW single point on a slab in our DFT code, with a search for lower electronic states, 2 runs (84 to 87 atoms): 34 to 86 s each on 16 vCPUs (AMD EPYC, Intel Xeon).", "RPBE single point on a slab in our DFT code, with a search for lower electronic states, 2 runs (84 to 87 atoms): 29 to 37 s each on 16 vCPUs (AMD EPYC).", "searches for saddles and their ends with a learned potential, and not DFT (87 atoms): 16 s on one shared H100.", "rev-vdW-DF2 force constants of an adsorbate by finite differences in our DFT code (87 atoms): 293 s on 16 vCPUs (AMD EPYC)."]}